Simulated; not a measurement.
{"formula": "LiNiPO4", "space_group": "Cmcm", "property": "magnetic ordering temperature, exchange couplings and magnons", "method": {"name": "r²SCAN+U (U = 2.4 eV on Ni) fit to collinear orders' energies, with a classical Monte Carlo", "program": "The DFT code and UppASD 6.0.2", "known_error": "On oxides and fluorides with a U it was mostly too low, and came within a quarter of the measured ordering temperature for 7 of 9 in our first test but only 1 of 11 in a second, where it gave 0.1 to 2 times the measured one, and it was far too high for a ferromagnetic iodide."}, "notes": ["These values belong to the calculated collinear order, which may well not be the real one, and another order would have others.", "The couplings are from the energies of collinear orders, with the relaxed crystal held. 15 runs were made, in cells of up to 28 atoms. The k-meshes have 36 to 72 points.", "The model leaves out anisotropy, which can hold a collinear order against a small gain.", "The Curie–Weiss temperature is much rougher than an ordering temperature, and can have the wrong sign where couplings compete.", "A coupling's neighbours are the number of such pairs that an atom of its first site has, on average.", "With the same couplings, quantum spins S would have mean-field and Curie–Weiss temperatures (S + 1)/S times as large as these classical ones.", "With a U the couplings and magnons may still be too strong. Classical spins order too low, which can hide that in the temperature.", "The remaining notes are on the crystal's structure and ground state.", "The measured crystal that matches it was made under high pressure, and may be only metastable at normal pressure.", "In our tests on oxides of divalent Mn or Ni, the gap in r²SCAN with a U was mostly too narrow, by up to 1.8 eV.", "r²SCAN+U can choose the wrong magnetic order, or give one to a crystal that really has none."], "caution": "Some of these results are doubtful; see the notes after them.", "values": {"neel_temperature_K": null, "mean_field_temperature_K": null, "curie_weiss_temperature_K": -25, "model_keeps_the_order": false, "magnon_bandwidth_meV": null, "mean_spins_with_what_they_induce_μB": {"Ni": 2.0}, "chief_couplings": [{"pair": "Ni–Ni", "distance_Å": 3.06, "neighbours": 2, "spins": "parallel", "J_meV": 1.42}, {"pair": "Ni–Ni", "distance_Å": 4.88, "neighbours": 4, "spins": "opposed", "J_meV": 0.02}, {"pair": "Ni–Ni", "distance_Å": 5.38, "neighbours": 2, "spins": "parallel", "J_meV": -1.35}, {"pair": "Ni–Ni", "distance_Å": 5.76, "neighbours": 8, "spins": "opposed", "J_meV": -0.85}, {"pair": "Ni–Ni", "distance_Å": 6.11, "neighbours": 2, "spins": "parallel", "J_meV": -0.07}, {"pair": "Ni–Ni", "distance_Å": 6.18, "neighbours": 4, "spins": "parallel", "J_meV": 0.08}]}, "measured": ["Measured on LiNiPO4 (orthorhombic, Pnma): Curie-Weiss temperature -79 K."], "structure": {"cell": {"a": 5.376, "b": 8.143, "c": 6.11}, "sites": [["Li", "4c", 0, 0.3295, 0.25], ["Ni", "4a", 0, 0, 0], ["P", "4c", 0, 0.6491, 0.25], ["O", "8f", 0, 0.2462, 0.5443], ["O", "8g", 0.2308, 0.531, 0.25]], "relaxed_in": "r²SCAN+U (U = 2.4 eV on Ni)", "starting_structure": "a measured one from the Crystallography Open Database"}, "ground_state": {"method": "r²SCAN+U", "program": "dft", "energy_above_hull_meV_per_atom": 0, "magnetic_order": "antiferromagnetic"}, "notes_on_the_results": {"notes": ["They are fitted to E = −Σ J e·e over pairs of unit vectors, so a positive J favours parallel spins. There are 6 couplings, out to 6.2 Å, which take in those of longer bonds. The fit misses the energies by 0.00 meV per spin, where those energies span 9.9 meV per spin.", "All of one atom's couplings add up to: Ni +7.03 meV. In such a sum each counts as positive where it favours this order. In the model, parallel spins lie 6.7 meV per spin above this order, with the structure held.", "Cooled in UppASD, the model ends in a spiral or canted state, 0.21 meV per spin below this order. That gain is 5.7% of the cooled state's energy. In that state the Ni–Ni pairs at 5.38 Å that are parallel in this order have a mean cosine of 0.00, and the Ni–Ni pairs at 5.76 Å that are opposed in this order have a mean cosine of −0.71.", "In a classical Monte Carlo (UppASD) the cooled state orders at 19 K, against 29 K in mean field. Since that state isn't the collinear order that was calculated, neither of its temperatures is given as a value."]}, "run_times": {"this_property": ["r²SCAN+U single point, 9 runs (spin-polarised): from 9 s (14 atoms, 72 k-points) to 23 s (28 atoms, 48 k-points) on 4 vCPUs (AMD EPYC), summing to 2.5 min.", "r²SCAN+U single point, 6 runs (28 atoms, spin-polarised): from 8 s (36 k-points) to 10 s (45 k-points) on 16 vCPUs (AMD EPYC), summing to 54 s.", "UppASD, classical Heisenberg Monte Carlo temperature scan with the model's ground state (4 spins and 44 couplings per cell, supercells of some thousands of spins): 17 s on 16 vCPUs (Intel Xeon).", "Together these used 29 vCPU-minutes."]}}